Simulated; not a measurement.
{"formula": "CsAlTiO4", "space_group": "Imm2", "property": "refractive index and optical absorption", "method": {"name": "r²SCAN by independent particles, moved to HSE06's gap, without excitons, local fields, phonons or spin–orbit coupling", "program": "dft", "known_error": "In our tests on 54 crystals with direct gaps over 1.2 eV, it missed the refractive index measured below the gap by 3% on average, while Abbe numbers were about a quarter too high, and absorption near the edge was often only half the measured."}, "notes": ["The onsets share the error of HSE06's gap. In our tests on 35 oxides of early transition metals to which it gave over 4 eV, HSE06's gap was always wider than the measured one, mostly an edge of absorption, by 1.0 eV on average.", "Coordinates of k are in the reciprocal axes of the conventional cell.", "The remaining notes are on the crystal's structure and ground state.", "In a wide-gap oxide of Ti, V, Nb, Ta, Mo or W, the gap in r²SCAN is typically 0 to 15% below the measured edge of absorption, by our tests."], "caution": "The crystal's structure or ground state is in some doubt; see the notes after the results.", "structure": {"cell": {"a": 5.753, "b": 8.971, "c": 9.985}, "sites": [["Cs", "2a", 0, 0, 0], ["Cs", "2b", 0, 0.5, 0.0989], ["Al", "4d", 0, 0.187, 0.3726], ["Ti", "4d", 0, 0.2961, 0.7126], ["O", "2a", 0, 0, 0.3426], ["O", "2b", 0, 0.5, 0.704], ["O", "4d", 0, 0.2258, 0.5451], ["O", "8e", 0.2468, 0.2728, 0.3]], "relaxed_in": "r²SCAN", "starting_structure": "a calculated one from the Materials Project"}, "values": {"refractive_index_at_long_wavelengths": 1.69, "electronic_permittivity": 2.85, "refractive_index_at_589_nm": 1.71, "refractive_index_at_589_nm_by_polarisation": {"along a": 1.71, "along b": 1.7, "along c": 1.73}, "birefringence_at_long_wavelengths": 0.024, "birefringence_at_589_nm": 0.026, "abbe_number": 42, "onset_of_direct_absorption_at_1_per_μm_eV": 5.88, "onset_above_band_gap_eV": 0.08, "onset_of_direct_absorption_at_10_per_μm_eV": 6.09, "direct_absorption_at_589_nm_per_μm": 0, "efficiency_of_an_ideal_solar_cell_0.5_μm_thick_by_direct_absorption_percent": 0.0}, "measured": ["Measured on CsAlTiO4 (alloy, Imma): refractive index 1.716 (at 589 nm, least principal value, immersion).", "Measured on CsAlTiO4 (alloy, Imma): refractive index 1.727 (at 589 nm, greatest principal value, immersion).", "Measured on CsAlTiO4 (alloy, Imma): refractive index 1.725 (at 589 nm, middle principal value, immersion)."], "ground_state": {"method": "r²SCAN", "program": "dft", "energy_above_hull_meV_per_atom": 13, "magnetic_order": "none"}, "notes_on_the_results": {"notes": ["Every transition is moved up by 1.32 eV, which makes the least direct gap 5.84 eV, as in HSE06. The band gap in HSE06 is 5.80 eV, and without phonons nothing is absorbed between the two.", "The transition across r²SCAN's least direct gap, at the zone-boundary point k = (0, 0, 1), is forbidden or nearly so: its Kane energy 2|p|²/m is under 0.01 eV. The first transition at that point whose mean Kane energy is 1 eV or more lies 1.21 eV higher.", "The polarisations' onsets lie close together: their spread, from where one reaches 1 per μm to where all do, is 0.02 eV.", "Up to 13 eV, the mean ε₂, smoothed by 0.1 eV, has 6 peaks, of which the lowest in energy and the most prominent are 0.74 at 6.2 eV, 3.2 at 7.0 eV, 2.6 at 7.7 eV and 4.4 at 10.1 eV.", "The remaining notes are on the crystal's structure and ground state.", "The crystal lies 13 meV per atom above another structure of this formula, one built by analogy with a form of CsAlSiO₄, in space group Pna2_1."]}, "run_times": {"this_property": ["HSE06 single point with band energies (14 atoms, 32 k-points, bands at 2 k-points): 12 s on 16 vCPUs (AMD EPYC).", "r²SCAN single point with independent-particle optics (14 atoms, 75 k-points, 109 bands, k·p interpolation between the k-points): 85 s on 4 vCPUs (Intel Xeon).", "r²SCAN single point with independent-particle optics (14 atoms, 75 k-points, 1 k-point for the optics, 41 empty bands): 38 s on 4 vCPUs (Intel Xeon).", "Together these used 11 vCPU-minutes."]}}